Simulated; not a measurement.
{"formula": "Pd8GeTe2", "space_group": "C2/m", "property": "band gap", "method": {"name": "HSE06, without phonons or spin–orbit coupling, but for the values that name the coupling", "program": "dft", "known_error": "In our tests HSE06 closed several narrow gaps, of up to 0.3 eV, and an optical one of 0.75 eV. A zero can also be false where the real crystal has a lower symmetry."}, "notes": ["The calculation keeps the crystal's symmetry, so it could miss a gap that needs orbitals or charges to order, or atoms to pair."], "caution": "The crystal's structure or ground state is in some doubt; see the notes after the results.", "structure": {"cell": {"a": 14.35, "b": 4.254, "c": 6.597, "beta": 114.03}, "sites": [["Pd", "4i", 0.0825, 0, 0.4244], ["Pd", "4i", 0.1683, 0, 0.9436], ["Pd", "4i", 0.3131, 0, 0.7206], ["Pd", "4i", 0.4697, 0, 0.1744], ["Ge", "2a", 0, 0, 0], ["Te", "4i", 0.3275, 0, 0.3318]], "relaxed_in": "r²SCAN", "starting_structure": "a calculated one from the Alexandria database"}, "values": {"band_gap_eV": 0.0, "band_gap_with_spin_orbit_eV": 0.0}, "ground_state": {"method": "r²SCAN", "program": "dft", "energy_above_hull_meV_per_atom": 26, "band_gap_eV": 0.0, "band_gap_with_spin_orbit_eV": 0.0, "magnetic_order": "none"}, "notes_on_the_results": {"notes": ["When HSE06 is made self-consistent with spin–orbit coupling, there is still no gap.", "The remaining notes are on the crystal's structure and ground state.", "Another structure of this formula, one from the Materials Project in space group R3c, lies 19 meV per atom below the crystal."]}, "run_times": {"this_property": ["HSE06 single point with band energies (11 atoms, 80 k-points, bands at 8 k-points): 38 s on 16 vCPUs (AMD EPYC).", "HSE06 single point (11 atoms, 80 k-points): 19 s on 16 vCPUs (AMD EPYC).", "r²SCAN+SOC single point with band energies (11 atoms, 160 k-points, with a search for the band edges over many further k-points): 36 s on 16 vCPUs (AMD EPYC).", "HSE06+SOC single point with band energies (11 atoms, 80 k-points, bands at 4 k-points): 4.3 min on 32 vCPUs (Intel Xeon).", "Together these used 2.7 vCPU-hours."]}}